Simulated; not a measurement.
{"fragment": "O", "formula": "O", "covered_by": "O*, 10 in the cell, or 9.8 a nm²", "face": "Ru(0001)", "about": "Part of a network of reactions for the thermal atomic layer deposition of Ru on itself. The slab was cut from the crystal at rev-vdW-DF2's lattice (a = 2.711, c = 4.276 Å), and is 6.4 Å thick, with its lowest 50% of atoms held. In rev-vdW-DF2's tests of this slab with Cl, CO and an adatom, a finer k-mesh than the energies' moved an energy of adsorption by up to 0.01 eV (0.5%), a wider cell (where the site was the same) by 0.01 eV (0.6%), and more held layers by 0.07 eV (3.3%), where the percentages are of those energies' mean size.", "method": "Plane-wave PAW DFT in our DFT code. rev-vdW-DF2 made the structures and vibrations, from starts that learned potentials proposed, and r²SCAN+rVV10, optB88-vdW and RPBE are single points on those structures. optB88-vdW is close kin to rev-vdW-DF2, so their agreement shows little. RPBE has no dispersion, so it binds large fragments too weakly, to the slab and to each other. A star marks what is adsorbed. Energies are electronic, with no zero-point energy unless they say so. PET-MAD ran with D3 dispersion. The slab is Ru64, with its lowest 32 atoms held, in a cell of 1.02 nm² by 20 Å, with a dipole correction. Its k-mesh is 2×2 shifted for structures and 3×3 shifted for energies, which are extrapolated from a Gaussian smearing of 0.2 eV. Each energy had a search for lower electronic states. rev-vdW-DF2's also tested for a magnet, and the other methods have spin only where it found one. In a bond or a structure the slab's atoms are marked (s) and the layer's (l), and z is from the slab's highest atom under the layer alone. Atoms count as bonded within 1.22 times the sum of their covalent radii plus 0.1 Å, and hollows of different stacking aren't told apart. Wavenumbers are with the slab held still, so by the reduced mass the stretch of a bond to one of its atoms is too low, by up to about half where that atom is much the lighter. The layer is held still too, so the stretch of a heavy atom's bond to one of its light atoms can be several times too low. The layer's copies are spectators, and whatever the equation names is added to them. Every structure has that same count, which stay whole on the slab but are arranged anew, and its energy is taken against the layer alone, as its own search arranged it, which needn't be the lowest way. What is added can squeeze the spectators into the rest of a small cell, which can cost more than on a wide face at this coverage. Only a metal atom that is added, bare or in a complex, may bond to spectators, and not if one of its ligands is their like. Any other bond to one counts as another species, and so as another step. Whether such a layer would form, or last at a process's temperature, isn't tested here.", "the_layer_alone_in_rev-vdW-DF2": {"copies_by_their_bonds": {"O to 3 Ru": 10}}, "known_errors": ["Against 9 binding energies of H, O and small molecules on Ru, Rh and Ir, derived from measurements, the mean absolute error was 0.33 eV (29% of the mean size) in rev-vdW-DF2, 0.49 (43%) in r²SCAN+rVV10, 0.33 (29%) in optB88-vdW and 0.29 (25%) in RPBE. In rev-vdW-DF2, all of them were too strong. RPBE's error is mostly that of NH₃ and two alkanes, which it binds too weakly or not at all. In rev-vdW-DF2, 7 differences between them of over 0.2 eV (0.61 on average) were 25% off, and 100% had the right sign. So rev-vdW-DF2 missed our pass mark (0.2 eV and 25%, with differences under 50% off and 85% right in sign). Trends between faces are barely tested. No measured case had a halogen, a precursor or a large ligand, or was on Mo or a compound.", "That check is of clean faces. Among spectators only two values were checked, water's binding among O on Ru and CO's barrier to burning among O on Rh (with 0.44 of a layer, against the measured 0.5), and the mean absolute error was 0.18 eV (20% of the mean size) in rev-vdW-DF2, 0.33 (37%) in r²SCAN+rVV10, 0.18 (21%) in optB88-vdW and 0.27 (30%) in RPBE. These are too few for a pass.", "A lower arrangement may exist. A fragment that is no step's reactant has seldom had such a start.", "Of 161 random states and tops on covered faces, a search twice as long from another seed found one lower by over 0.1 eV for 29 (18%), by 1.12 eV at most, and only a higher one for 25. It found one for 1 of the 2 that had none.", "In 14 random cases with no spin in the narrower cells, VASP's r²SCAN+rVV10 gave the saddles' heights over their two ends within 0.008 eV of this program's on average (1.0% of their mean size), and 0.04 eV at worst."], "search": "The learned potential PET-MAD relaxed 56 starts, and then 32 changes to the lowest. Another learned potential relaxed the lowest again. DFT relaxed 6 of the proposed structures.", "reaction": "H2O(g) → O* + H2(g)", "its_energy_eV": {"covered": {"rev-vdW-DF2": 0.31, "r²SCAN+rVV10": 0.32, "optB88-vdW": 0.29, "RPBE": 0.73, "range": "0.44 eV, 107% of their mean size (0.03 eV without RPBE)", "signs": "agree"}, "clean": {"rev-vdW-DF2": -0.63, "r²SCAN+rVV10": -0.72, "optB88-vdW": -0.68, "RPBE": -0.18}}, "rise_from_the_clean_face_eV": {"rev-vdW-DF2": 0.95, "r²SCAN+rVV10": 1.04, "optB88-vdW": 0.98, "RPBE": 0.91, "range": "0.13 eV, 13% of their mean size (0.09 eV without RPBE)", "signs": "agree"}, "in_rev-vdW-DF2": {"bonded": "O to 3 Ru", "bonded_on_the_clean_face": "O to 3 Ru", "bonds_to_the_slab_Å": {"O1–Ru(s)": [2.02, 2.04, 2.04]}, "bader_charge_e": -0.76, "work_function_eV": {"the_layer_alone": 6.38, "with_it": 6.54}, "wavenumbers_cm-1": "326 344 572", "to_the_nearest_spectators_Å": ["O1–O(l) 3.09", "O1–O(l) 3.11", "O1–O(l) 3.93"], "structure_Å": "O1 0.00 0.00 1.33; Ru(s) -0.03 -1.50 -0.05; Ru(s) -1.34 0.69 -0.04; Ru(s) 1.18 0.70 -0.15; O(l) -0.04 -3.08 1.16; O(l) -2.73 1.48 1.16; O(l) 3.85 -0.77 1.17"}, "run_times": ["a search for a fragment's layers with the learned potential PET-MAD (82 atoms): 707 s on 16 vCPUs (AMD EPYC).", "anneals by molecular dynamics, and relaxations with a learned potential, and not DFT (74 atoms): 107 s on one shared H100.", "relaxations with a learned potential, and not DFT, 2 runs (74 to 75 atoms): 1 s each on one shared H100.", "rev-vdW-DF2 relaxation of a slab in our DFT code, 10 runs (74 to 75 atoms): 28 to 54 s each on 16 vCPUs (AMD EPYC, Intel Xeon).", "rev-vdW-DF2 single point on a slab in our DFT code, with a search for lower electronic states, 4 runs (74 to 75 atoms): 21 to 246 s each on 16 vCPUs (AMD EPYC).", "a search for a fragment's poses with the learned potential PET-MAD (65 atoms): 27 s on 16 vCPUs (AMD EPYC).", "a search for a fragment's poses among spectators with the learned potential PET-MAD (75 atoms): 72 s on 16 vCPUs (AMD EPYC).", "r²SCAN+rVV10 single point on a slab in our DFT code, with a search for lower electronic states, 2 runs (74 to 75 atoms): 92 to 97 s each on 16 vCPUs (AMD EPYC).", "optB88-vdW single point on a slab in our DFT code, with a search for lower electronic states, 2 runs (74 to 75 atoms): 33 to 39 s each on 16 vCPUs (AMD EPYC).", "RPBE single point on a slab in our DFT code, with a search for lower electronic states, 2 runs (74 to 75 atoms): 25 to 29 s each on 16 vCPUs (AMD EPYC).", "rev-vdW-DF2 force constants of an adsorbate by finite differences in our DFT code (75 atoms): 70 s on 16 vCPUs (AMD EPYC)."]}